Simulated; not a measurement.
{"fragment": "CHC(C)O", "formula": "C3HO", "face": "Cu(111)", "about": "Part of a network of reactions for the thermal atomic layer deposition of Cu on itself. The slab was cut from the crystal at rev-vdW-DF2's lattice (a = 3.608 Å), and is 6.2 Å thick, with its lowest 50% of atoms held. In rev-vdW-DF2's tests of this slab with Cl, CO and an adatom, a finer k-mesh than the energies' moved an energy of adsorption by up to 0.02 eV (1.4%), a wider cell (where the site was the same) by 0.03 eV (2.2%), and more held layers by 0.04 eV (3.0%), where the percentages are of those energies' mean size.", "method": "Plane-wave PAW DFT. rev-vdW-DF2 made the structures and vibrations, from starts that learned potentials proposed, and r²SCAN+rVV10, optB88-vdW and RPBE are single points on those structures. optB88-vdW is close kin to rev-vdW-DF2, so their agreement shows little, and RPBE has no dispersion, so it binds large fragments too weakly. A star marks what is adsorbed. Each fragment is alone in its cell on a clean face, where a film that grows is crowded and rough. Energies are electronic, with no zero-point energy unless they say so. The slab is Cu64, with its lowest 32 atoms held, in a cell of 0.90 nm² by 22.5 Å, with a dipole correction. Its k-mesh is 2×2 shifted for structures and 4×4 shifted for energies, which are extrapolated from a Gaussian smearing of 0.2 eV. Each energy had a search for lower electronic states. rev-vdW-DF2's also tested for a magnet, and the other methods have spin only where it found one. Free molecules and solids were relaxed in rev-vdW-DF2 too, in cells and meshes of their own, and each method has one cutoff for them and the slab. Atoms count as bonded within 1.22 times the sum of their covalent radii plus 0.1 Å, and hollows of different stacking aren't told apart. Wavenumbers are with the slab held still, so by the reduced mass the stretch of a bond to one of its atoms is too low, by up to about half where that atom is much the lighter.", "search": "The learned potential PET-MAD relaxed 112 starts, which were made by docking it at random sites. It then tried 64 changes to the lowest. Another learned potential relaxed 144 more starts. DFT relaxed 5 of the proposed structures.", "known_errors": ["Against 9 binding energies of H, O and small molecules on Ru, Rh and Ir, derived from measurements, the mean absolute error was 0.33 eV (29% of the mean size) in rev-vdW-DF2, 0.49 (43%) in r²SCAN+rVV10, 0.33 (29%) in optB88-vdW and 0.29 (25%) in RPBE. In rev-vdW-DF2, all of them were too strong. RPBE's error is mostly that of NH₃ and two alkanes, which it binds too weakly or not at all. In rev-vdW-DF2, 7 differences between them of over 0.2 eV (0.61 on average) were 25% off, and 100% had the right sign. So rev-vdW-DF2 missed our pass mark (0.2 eV and 25%, with differences under 50% off and 85% right in sign). Trends between faces are barely tested. No measured case had a halogen, a precursor or a large ligand, or was on Mo or a compound.", "A random 75 early fragments were searched again, about three times as hard and from another seed. In rev-vdW-DF2 that found a state over 0.1 eV lower (3% of a mean formation energy) in 6 of them, by at most 0.8 eV. The larger ones among them had had about 50 to 65 starts on PET-MAD, where later ones have 112."], "first_starts_that_became_something_else_on_PET-MAD": {"cyclo[C(O)CCH]*": 77, "CCHCO*": 2, "CHCCO*": 2}, "formation_energy_eV": {"reaction": "3 CH4(g) + H2O(g) → CHC(C)O* + 6.5 H2(g)", "rev-vdW-DF2": 6.98, "r²SCAN+rVV10": 7.31, "optB88-vdW": 6.97, "RPBE": 8.04, "range": "1.07 eV, 15% of their mean size (0.34 eV without RPBE)", "signs": "agree"}, "in_rev-vdW-DF2": {"bonded": "C to 3 Cu (×2)", "bonds_to_the_slab_Å": {"C1–Cu(s)": [1.9, 1.9, 2.0], "C3–Cu(s)": [1.99, 2.13, 2.15]}, "own_bonds_Å": {"C1–C2": 1.48, "C2–C3": 1.5, "C3–H4": 1.11, "C2–O5": 1.22}, "bader_charge_e": -1.04, "bader_charges_e": {"C1": -0.55, "C2": 0.99, "C3": -0.49, "H4": 0.06, "O5": -1.06}, "work_function_eV": {"clean": 5.02, "with_it": 5.93}, "d_band_centre_of_the_bonded_atoms_when_clean_eV": -2.44, "largest_move_of_a_slab_atom_Å": 0.17, "wavenumbers_cm-1": "50 145 238 262 321 405 440 575 606 696 853 959 1088 1588 2900", "poses_and_their_eV_above_it_on_the_structures_mesh": [["C to 3 Cu (×2)", 0.0], ["C to 3 Cu (×2)", 0.07], ["C to 3 Cu (×2)", 0.13], ["C to 3 Cu (×2); C to 1 Cu; O to 2 Cu", 0.41]], "structure_Å": "C1 0.00 0.00 1.18; C2 -1.04 -0.12 2.21; C3 -2.37 0.04 1.52; H4 -3.11 0.43 2.24; O5 -0.87 -0.21 3.42; Cu(s) 1.35 0.87 0.17; Cu(s) 0.09 -1.47 -0.03; Cu(s) -1.25 1.01 -0.01; Cu(s) -2.52 -1.40 0.14; Cu(s) -3.75 0.84 0.08"}, "run_times": ["a search for a fragment's poses with the learned potential PET-MAD (69 atoms): 360 s on 16 vCPUs (AMD EPYC).", "relaxations with a learned potential, and not DFT (69 atoms): 24 s on one shared H100.", "rev-vdW-DF2 relaxation of a slab, 6 runs (64 to 69 atoms): 33 to 199 s each on 16 vCPUs (AMD EPYC, Intel Xeon).", "rev-vdW-DF2 single point on a slab, with a search for lower electronic states, 3 runs (64 to 69 atoms): 61 to 339 s each on 16 vCPUs (AMD EPYC, Intel Xeon).", "r²SCAN+rVV10 single point on a slab, with a search for lower electronic states, 2 runs (64 to 69 atoms): 156 to 250 s each on 16 vCPUs (AMD EPYC, Intel Xeon).", "optB88-vdW single point on a slab, with a search for lower electronic states, 2 runs (64 to 69 atoms): 51 to 61 s each on 16 vCPUs (AMD EPYC).", "RPBE single point on a slab, with a search for lower electronic states, 2 runs (64 to 69 atoms): 42 to 140 s each on 16 vCPUs (AMD EPYC, Intel Xeon).", "rev-vdW-DF2 force constants of an adsorbate by finite differences in the DFT code (69 atoms): 336 s on 16 vCPUs (AMD EPYC)."]}